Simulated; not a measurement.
{"formula": "C12H18N6O", "space_group": "C2/c", "property": "relaxed structure and formation energy", "method": {"name": "r²SCAN+rVV10", "program": "dft", "known_error": "On molecular and organic crystals with hydrogen in our tests, none with a Hubbard U, it put 14 formation energies 0.1 eV per atom below their measured enthalpies, and made volumes 5% too small, on average. Its competing phases and elements may have used any of our builds. Put on one zero, their energies agreed within 0.13 meV per atom in nine of ten, but about one magnetic run in fifty ended in another state."}, "notes": ["The hull is built from a list of measured and predicted phases of these elements, in the same method. Most of those were relaxed by a learned potential and then loosely by DFT, which in a few left the potential's cell as it was.", "The formation energy leaves out zero-point energy, which matters with so much hydrogen.", "The cohesive energy is relative to free atoms, and not to free molecules.", "An organic compound can lie far above the hull and still keep, since its bonds change only over high barriers.", "The groups are judged by their atoms' distances, and leave out bonds to metals.", "A label such as C1 counts that element's sites, in the structure's order.", "The formation energy is relative to graphite, H₂ molecules, O₂ molecules and N₂ molecules.", "Our list of phases has no other structure of this formula, so none was compared.", "In a crystal of molecules, the gap in r²SCAN+rVV10 was typically 35 to 45% narrower than by G₀W₀ in our tests."], "values": {"formation_energy_eV_per_atom": -0.107, "energy_above_hull_meV_per_atom": 199, "cohesive_energy_eV_per_atom": 4.6, "band_gap_eV": 3.13, "gap_is_direct": false, "least_direct_gap_eV": 3.17, "density_g_per_cm3": 1.36, "volume_Å3_per_atom": 8.64, "magnetic_order": "none", "covalent_groups_of_non_metals_per_formula_unit": {"C12H16N6": 1, "H2O": 1}, "dimensions_of_bonding": 0, "is_polar": false, "nearest_neighbours_Å": {"H–O": 0.98, "C–H": 1.08, "C–N": 1.28}, "neighbours": {"C1, C3 and C5": "1 H at 1.08 to 1.10 Å, 1 N at 1.28 to 1.36 Å and 1 C at 1.38 to 1.44 Å (N–C–C 106 to 124°)", "C2": "2 N at 1.34 and 1.37 Å and 1 C at 1.44 Å", "C4": "3 H at 1.09 Å and 1 N at 1.46 Å", "C6": "2 H at 1.09 and 1.10 Å (109° apart), 1 N at 1.45 Å and 1 C at 1.53 Å (N–C–C 110°)", "H1": "1 O at 0.98 Å, facing 1 N at 1.85 Å (O–H···N 173°)", "H2, H3, H4, H5, H6, H7, H8 and H9": "1 C at 1.08 to 1.10 Å", "O": "2 H at 0.98 Å (106° apart)", "N1": "2 C at 1.28 and 1.45 Å (117° apart)", "N2": "2 C at 1.34 and 1.36 Å (106° apart)", "N3": "3 C (1 at 1.36, 1 at 1.37 and 1 at 1.46 Å)"}, "lowest_mixture_of_other_formulas": [{"formula": "NH3", "space_group": "P2_13", "share_of_atoms": 0.54, "formation_energy_eV_per_atom": -0.365, "structure_is_from": "the Materials Project"}, {"formula": "C", "share_of_atoms": 0.311}, {"formula": "NH4CH2O2N", "space_group": "Ibam", "share_of_atoms": 0.149, "formation_energy_eV_per_atom": -0.731, "structure_is_from": "the Materials Project"}], "energy_above_that_mixture_meV_per_atom": 199}, "structure": {"cell": {"a": 9.245, "b": 12.004, "c": 11.596, "beta": 96.54}, "sites": [["C", "8f", 0.0298, 0.1361, 0.0946], ["C", "8f", 0.1201, 0.1246, 0.3837], ["C", "8f", 0.1541, 0.3422, 0.6482], ["C", "8f", 0.1882, 0.3263, 0.3537], ["C", "8f", 0.1757, 0.4551, 0.6376], ["C", "8f", 0.2438, 0.224, 0.0596], ["H", "8f", 0.0628, 0.0782, 0.8012], ["H", "8f", 0.0615, 0.2923, 0.6641], ["H", "8f", 0.0844, 0.0558, 0.085], ["H", "8f", 0.0979, 0.4782, 0.1405], ["H", "8f", 0.1193, 0.341, 0.2724], ["H", "8f", 0.1332, 0.3561, 0.4257], ["H", "8f", 0.1892, 0.2269, 0.8751], ["H", "8f", 0.2136, 0.3617, 0.939], ["H", "8f", 0.2077, 0.1322, 0.6495], ["O", "4e", 0, 0.8723, 0.25], ["N", "8f", 0.0943, 0.229, 0.085], ["N", "8f", 0.1842, 0.0249, 0.3816], ["N", "8f", 0.2163, 0.2074, 0.3656]], "relaxed_in": "r²SCAN+rVV10", "before_relaxation": {"source": "a measured one from the Crystallography Open Database", "space_group": "C2/c", "cell": {"a": 9.378, "b": 12.212, "c": 11.916, "beta": 95.9}, "sites": [["C", "8f", 0.0336, 0.1373, 0.094], ["C", "8f", 0.1157, 0.126, 0.383], ["C", "8f", 0.1619, 0.3414, 0.65], ["C", "8f", 0.1832, 0.3254, 0.3564], ["C", "8f", 0.1834, 0.4518, 0.6403], ["C", "8f", 0.2447, 0.223, 0.0573], ["H", "8f", 0.0539, 0.0851, 0.7956], ["H", "8f", 0.0805, 0.2973, 0.6642], ["H", "8f", 0.0828, 0.0672, 0.0847], ["H", "8f", 0.1143, 0.4887, 0.144], ["H", "8f", 0.1262, 0.3411, 0.2867], ["H", "8f", 0.1331, 0.3489, 0.4184], ["H", "8f", 0.1954, 0.236, 0.885], ["H", "8f", 0.2188, 0.3547, 0.9441], ["H", "8f", 0.2271, 0.1364, 0.6416], ["O", "4e", 0, 0.8708, 0.25], ["N", "8f", 0.0964, 0.2284, 0.0845], ["N", "8f", 0.1777, 0.0277, 0.38], ["N", "8f", 0.2099, 0.2076, 0.3651]]}}, "measured": ["Measured at 100 K: a = 9.378 Å, b = 12.212 Å, c = 11.916 Å and β = 95.90° (Zhang et al., Dalton transactions, 2016; COD 7039615). The relaxed volume is 5.8% smaller. In the measured cell, the relaxed fractional coordinates put every atom but H within 0.09 Å of its measured place, and every H within 0.22 Å. A measured place of H is often rough, above all where it was found with X-rays, which hardly see H and put it too near the atom that it is bonded to."], "notes_on_the_results": {"notes": ["DFT reaches this structure both by itself and after a learned potential has taken the relaxation's first steps. No distortion of lower symmetry was looked for, except any that an order of spins or orbitals brings, so the crystal may be unstable against one.", "Its volume ends 6% smaller than in the measured structure from which it began. The calculation leaves out thermal and zero-point expansion.", "The strongest bonds, judged by their lengths, form separate C₁₂H₁₆N₆ and H₂O groups, and the shortest contact between those is H–N at 1.85 Å. Between atoms other than H it is O–N at 2.83 Å.", "No moments survive from a start with parallel spins.", "The band gap is indirect, from the zone-boundary point k = (0.5, 0.5, −0.5) to the zone-boundary point k = (0, 1, 0). The least direct gap lies at the zone-boundary point k = (0.5, 0.5, −0.5). Here k is in the reciprocal axes of the conventional cell."]}, "run_times": {"relaxation_and_ground_state": ["The learned potential PET-MAD, first guess at the structure, which DFT may not use (74 atoms): 38 s on 4 vCPUs (AMD EPYC).", "r²SCAN+rVV10 single point, 2 runs (74 atoms, 18 k-points, spin-polarised): 10 to 13 s each on 16 vCPUs (AMD EPYC).", "r²SCAN+rVV10 relaxation, 3 runs (74 atoms): from 18 s (63 k-points, 2 steps) to 55 s (12 k-points, 13 steps) on 16 vCPUs, summing to 1.9 min.", "r²SCAN+rVV10 single point with band energies, 2 runs (74 atoms, 18 k-points): 19 s (bands at 54 k-points) and 22 s (bands at 53 k-points) on 16 vCPUs (AMD EPYC).", "Together these used 50 vCPU-minutes."]}}